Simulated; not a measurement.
{"material": "amorphous Al₂Ti₂O₇ on Ge", "family": "amorphous insulators on silicon, germanium and other cubic channels", "design": {"channel": "Ge", "host": "Ti", "guest": "Al", "share": 0.5, "nitrogen": 0}, "what": "one cell of amorphous Al₂Ti₂O₇", "formula": "Al20Ti20O70", "method": "Quenched from the melt with the learned potential PET-MAD, which also gave the vibrations, and relaxed with its cell in r²SCAN (our DFT code). The gap with vibrations is from one snapshot, so its difference from the gap at rest is noisy. A gap is at Γ. It passes over one filled level for every 20 anions, and up to as many empty ones that are spread over fewer than ten atoms. The optical permittivity is from r²SCAN in VASP.", "check_against_measurements": {"summary": "This method failed its check, against internal photoemission from one group on 12 channels and photoemission from seven groups on silicon. Between channels, a change in the insulator's conduction edge over the channel's valence edge was 0.68 eV off (root mean square), where 0.5 was allowed and predicting no change gives 0.70. A change of insulator was 0.69 eV off for electrons, against 0.64, and 0.87 for holes, against 0.92. Without silica, both were about twice as far off as predicting no change. Against internal photoemission, the conduction edges of insulators other than silica lay 0.5 eV too low on silicon, on average, and 0.5 eV too high on germanium. Barriers for holes were 0.7 eV too high on average, and Al₂O₃'s and HfO₂'s on silicon 0.9 to 2.3 eV too high. Nine of the alloy channels weren't compared, SiGe among them. The channel's gap, which the barrier for electrons subtracts, is unchecked, as are the density, the permittivity and the bonds.", "properties": {}}, "caveats": ["By our own rule, a cell is partly crystallised if its cations' strongest Bragg peak is over half a perfect crystal's. Glassy ones have 0.15 to 0.4 of it, and some lie between.", "The hybrid's gaps of these glasses can miss those of real films by about 2 eV either way. Silica's is 9.9 eV against a measured 8.9 (Afanas'ev and Stesmans, 2000)."], "quench_ps": 13.8, "partly_crystallised": false, "density_g_cm3": 3.192, "optical_permittivity_zz": 3.682, "gap_ev": {"r2scan": 3.487, "hse06": 4.737, "dielectric_dependent_pbe0": 5.729, "dielectric_dependent_pbe0_with_vibrations": 5.547}, "cations": {"Al": {"anions_around": 4.65, "median_bond_angstrom": 1.82}, "Ti": {"anions_around": 5.3, "median_bond_angstrom": 1.901}}, "largest_force_left_ev_angstrom": 0.045, "structure_from_learned_potential": {"lattice_angstrom": [[11.147, 0.0, 0.0], [0.0, 11.147, 0.0], [0.0, 0.0, 11.147]], "sites_fractional": [["O", 0.0424, 0.7639, 0.77], ["Ti", 0.7727, 0.9365, 0.1063], ["O", 0.5348, 0.0263, 0.2658], ["O", 0.4696, 0.6709, 0.8469], ["O", 0.2515, 0.7141, 0.8875], ["Ti", 0.684, 0.6677, 0.078], ["Ti", 0.0306, 0.0414, 0.0375], ["Ti", 0.5475, 0.8623, 0.2932], ["Ti", 0.3177, 0.3693, 0.0563], ["O", 0.8481, 0.9625, 0.4793], ["Al", 0.3449, 0.5747, 0.5529], ["O", 0.0967, 0.1248, 0.169], ["O", 0.1618, 0.3358, 0.0542], ["O", 0.9449, 0.5432, 0.917], ["O", 0.8226, 0.8752, 0.7131], ["O", 0.5122, 0.0942, 0.0188], ["Al", 0.9592, 0.5703, 0.0735], ["O", 0.5009, 0.6417, 0.5668], ["O", 0.0357, 0.3326, 0.6449], ["O", 0.0418, 0.6118, 0.209], ["Al", 0.3031, 0.8569, 0.1536], ["Al", 0.1253, 0.037, 0.5505], ["Al", 0.3142, 0.1895, 0.812], ["O", 0.7931, 0.3337, 0.5915], ["O", 0.7474, 0.0321, 0.9768], ["O", 0.1504, 0.8687, 0.2049], ["O", 0.3924, 0.494, 0.694], ["Al", 0.7607, 0.3968, 0.0785], ["O", 0.1475, 0.4791, 0.789], ["O", 0.696, 0.0793, 0.5813], ["Ti", 0.8036, 0.2044, 0.2458], ["Al", 0.1282, 0.7742, 0.6345], ["O", 0.5631, 0.6769, 0.3172], ["O", 0.1935, 0.1747, 0.5164], ["O", 0.7471, 0.7884, 0.9766], ["Ti", 0.9785, 0.4665, 0.7872], ["O", 0.6906, 0.1913, 0.3821], ["Al", 0.4377, 0.1066, 0.1677], ["O", 0.9895, 0.0733, 0.6309], ["O", 0.7775, 0.0301, 0.2506], ["Al", 0.8496, 0.7212, 0.6425], ["O", 0.9377, 0.9173, 0.1072], ["O", 0.4428, 0.3333, 0.3663], ["O", 0.3082, 0.019, 0.198], ["Ti", 0.2808, 0.5647, 0.8022], ["Al", 0.8373, 0.0161, 0.6412], ["Al", 0.9145, 0.6179, 0.3048], ["Al", 0.7152, 0.8303, 0.8248], ["O", 0.6153, 0.8859, 0.4381], ["O", 0.3441, 0.5813, 0.3886], ["O", 0.7061, 0.693, 0.7452], ["Ti", 0.5972, 0.3299, 0.4088], ["O", 0.9088, 0.5023, 0.4075], ["Al", 0.6165, 0.6374, 0.4581], ["Ti", 0.9991, 0.2048, 0.7437], ["O", 0.1578, 0.3533, 0.2892], ["O", 0.7004, 0.5242, 0.0106], ["O", 0.9795, 0.1017, 0.8969], ["O", 0.9234, 0.4147, 0.1135], ["O", 0.988, 0.7707, 0.5504], ["O", 0.8992, 0.5615, 0.6681], ["O", 0.0208, 0.7214, 0.0258], ["O", 0.3891, 0.2535, 0.1491], ["Ti", 0.5614, 0.6103, 0.73], ["Al", 0.0284, 0.7763, 0.177], ["O", 0.2585, 0.4278, 0.5141], ["O", 0.7074, 0.3382, 0.2155], ["O", 0.3908, 0.8135, 0.2817], ["O", 0.5775, 0.2309, 0.7772], ["O", 0.1893, 0.9129, 0.6108], ["Ti", 0.3025, 0.4155, 0.3431], ["O", 0.2391, 0.6591, 0.6363], ["Al", 0.3882, 0.6796, 0.9883], ["Ti", 0.4086, 0.6377, 0.2373], ["O", 0.3993, 0.8573, 0.0203], ["O", 0.9391, 0.2512, 0.3071], ["Ti", 0.0468, 0.303, 0.1824], ["O", 0.6084, 0.4594, 0.7353], ["O", 0.9187, 0.3176, 0.847], ["O", 0.6642, 0.8323, 0.1762], ["O", 0.3526, 0.479, 0.1923], ["Ti", 0.7028, 0.0244, 0.4228], ["O", 0.5138, 0.6511, 0.0945], ["O", 0.8881, 0.1845, 0.0885], ["Al", 0.6918, 0.2234, 0.6579], ["O", 0.8103, 0.1427, 0.7539], ["Ti", 0.4652, 0.9654, 0.9144], ["O", 0.2946, 0.6951, 0.1254], ["O", 0.3567, 0.0427, 0.8302], ["O", 0.5666, 0.2918, 0.5639], ["O", 0.5846, 0.9151, 0.8242], ["O", 0.6584, 0.4807, 0.4423], ["Ti", 0.2019, 0.3022, 0.6088], ["Al", 0.1624, 0.0162, 0.2652], ["Ti", 0.1103, 0.7904, 0.9082], ["Al", 0.5487, 0.2295, 0.9328], ["O", 0.1619, 0.1999, 0.7735], ["Al", 0.9673, 0.873, 0.4312], ["O", 0.9362, 0.7795, 0.3115], ["O", 0.0835, 0.9849, 0.401], ["O", 0.3542, 0.2693, 0.6824], ["O", 0.395, 0.2828, 0.9186], ["O", 0.7604, 0.6669, 0.5165], ["Ti", 0.8153, 0.4828, 0.5349], ["Al", 0.4915, 0.3532, 0.6957], ["O", 0.1387, 0.9432, 0.9693], ["O", 0.6942, 0.2807, 0.9812], ["Ti", 0.8213, 0.1734, 0.9292], ["O", 0.8214, 0.6262, 0.1712], ["O", 0.3367, 0.5145, 0.954]]}, "structure_after_r2scan": {"lattice_angstrom": [[10.972, -0.049, 0.658], [-0.049, 11.135, -0.09], [0.658, -0.09, 11.183]], "sites_fractional": [["O", 0.047, 0.7679, 0.7923], ["Ti", 0.7904, 0.9497, 0.1069], ["O", 0.5452, 0.0458, 0.2286], ["O", 0.4631, 0.6774, 0.8403], ["O", 0.2407, 0.7216, 0.9045], ["Ti", 0.6736, 0.6603, 0.0986], ["Ti", 0.0323, 0.0498, 0.0153], ["Ti", 0.5492, 0.895, 0.281], ["Ti", 0.3154, 0.3878, 0.0579], ["O", 0.8586, 0.9286, 0.4965], ["Al", 0.3535, 0.5841, 0.5575], ["O", 0.078, 0.1123, 0.1501], ["O", 0.1587, 0.3587, 0.1033], ["O", 0.9154, 0.559, 0.9254], ["O", 0.8397, 0.8735, 0.7268], ["O", 0.4988, 0.0884, 0.9907], ["Al", 0.9371, 0.5634, 0.0824], ["O", 0.509, 0.6526, 0.5486], ["O", 0.0473, 0.3463, 0.6421], ["O", 0.0368, 0.5556, 0.2175], ["Al", 0.3093, 0.87, 0.1584], ["Al", 0.1324, 0.0443, 0.5402], ["Al", 0.3049, 0.1925, 0.8031], ["O", 0.8055, 0.3156, 0.5941], ["O", 0.7401, 0.985, 0.9538], ["O", 0.1479, 0.8751, 0.1849], ["O", 0.402, 0.5078, 0.6995], ["Al", 0.7443, 0.3737, 0.0929], ["O", 0.1369, 0.4942, 0.8048], ["O", 0.7035, 0.0665, 0.5983], ["Ti", 0.8128, 0.1815, 0.257], ["Al", 0.1313, 0.7827, 0.6479], ["O", 0.5728, 0.6601, 0.2924], ["O", 0.2153, 0.1768, 0.509], ["O", 0.7269, 0.7409, 0.9637], ["Ti", 0.9631, 0.4856, 0.7908], ["O", 0.7002, 0.1658, 0.3969], ["Al", 0.4419, 0.1215, 0.1471], ["O", 0.9888, 0.0863, 0.6243], ["O", 0.8099, 0.0033, 0.2763], ["Al", 0.8491, 0.7227, 0.6292], ["O", 0.942, 0.9044, 0.0451], ["O", 0.4471, 0.3221, 0.3638], ["O", 0.3076, 0.0372, 0.1949], ["Ti", 0.2703, 0.5802, 0.8088], ["Al", 0.8438, 0.0098, 0.6499], ["Al", 0.8937, 0.619, 0.3309], ["Al", 0.715, 0.8323, 0.8373], ["O", 0.6011, 0.9004, 0.4287], ["O", 0.3432, 0.5946, 0.3965], ["O", 0.6991, 0.7119, 0.717], ["Ti", 0.6015, 0.3139, 0.4003], ["O", 0.9081, 0.4783, 0.4051], ["Al", 0.6282, 0.6262, 0.4297], ["Ti", 0.987, 0.2222, 0.7394], ["O", 0.1627, 0.37, 0.3346], ["O", 0.6748, 0.5044, 0.0606], ["O", 0.965, 0.1302, 0.8952], ["O", 0.9014, 0.4052, 0.1141], ["O", 0.0046, 0.7604, 0.5592], ["O", 0.8859, 0.5622, 0.6608], ["O", 0.0385, 0.6945, 0.056], ["O", 0.4449, 0.2763, 0.1082], ["Ti", 0.5577, 0.6269, 0.7083], ["Al", 0.1053, 0.7145, 0.1917], ["O", 0.2803, 0.4381, 0.5306], ["O", 0.698, 0.3025, 0.2327], ["O", 0.3983, 0.8259, 0.2739], ["O", 0.5724, 0.2671, 0.7885], ["O", 0.1867, 0.9185, 0.5986], ["Ti", 0.3123, 0.4219, 0.3589], ["O", 0.247, 0.6706, 0.6527], ["Al", 0.3779, 0.6885, 0.9895], ["Ti", 0.4119, 0.6428, 0.24], ["O", 0.3895, 0.8572, 0.0141], ["O", 0.9426, 0.2545, 0.3006], ["Ti", 0.0377, 0.3844, 0.2378], ["O", 0.6301, 0.4805, 0.6785], ["O", 0.901, 0.3395, 0.8369], ["O", 0.6739, 0.8405, 0.1709], ["O", 0.3605, 0.483, 0.2008], ["Ti", 0.7247, 0.0048, 0.4407], ["O", 0.4986, 0.6653, 0.0862], ["O", 0.8377, 0.1221, 0.0931], ["Al", 0.686, 0.2163, 0.6629], ["O", 0.7992, 0.1432, 0.7608], ["Ti", 0.4499, 0.9643, 0.8913], ["O", 0.2726, 0.6967, 0.1511], ["O", 0.3623, 0.0493, 0.8009], ["O", 0.5761, 0.2795, 0.5634], ["O", 0.583, 0.9107, 0.8098], ["O", 0.659, 0.4672, 0.433], ["Ti", 0.2129, 0.3006, 0.6094], ["Al", 0.1472, 0.0231, 0.246], ["Ti", 0.0905, 0.8017, 0.9333], ["Al", 0.5211, 0.2445, 0.9476], ["O", 0.155, 0.206, 0.7623], ["Al", 0.9956, 0.8574, 0.4351], ["O", 0.9948, 0.7484, 0.3225], ["O", 0.0908, 0.9876, 0.3965], ["O", 0.3599, 0.2828, 0.6822], ["O", 0.3572, 0.2804, 0.9208], ["O", 0.7793, 0.6682, 0.4694], ["Ti", 0.8041, 0.4638, 0.5462], ["Al", 0.4993, 0.3682, 0.6869], ["O", 0.1506, 0.9603, 0.9381], ["O", 0.6833, 0.2633, 0.9903], ["Ti", 0.7911, 0.1417, 0.9283], ["O", 0.8188, 0.6318, 0.1934], ["O", 0.3275, 0.5242, 0.9634]]}, "run_times": ["r²SCAN and HSE06 on the channel's crystal in our DFT code (8 atoms): 44 s on 16 vCPUs (Intel Xeon).", "melt, quench and vibrations of the glass with PET-MAD, 6 runs (110 atoms): 818 to 1,363 s each on 4 vCPUs (Intel Xeon).", "r²SCAN relaxation of the glass in our DFT code, 6 runs (110 atoms): 114 to 442 s each on 16 vCPUs (AMD EPYC, Intel Xeon).", "levels of the glass in our DFT code, once with HSE06 and twice with dielectric-dependent PBE0, 6 runs (110 atoms): 258 to 387 s each on 16 vCPUs (AMD EPYC, Intel Xeon).", "melt and quench of the insulator on the channel with PET-MAD, 10 runs (236 atoms): 749 to 1,516 s each on 16 vCPUs (AMD EPYC, Intel Xeon).", "r²SCAN relaxation of the stack in our DFT code, 10 runs (236 atoms): 211 to 772 s each on 16 vCPUs (AMD EPYC, Intel Xeon)."]}